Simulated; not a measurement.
{"material": "amorphous B₂O₃ on GaN", "family": "amorphous insulators on GaN and silicon carbide", "design": {"channel": "GaN", "host": "B", "guest": null, "share": 0.2, "nitrogen": 0}, "what": "one periodic stack of amorphous B₂O₃ and GaN(0001), with two interfaces", "formula": "Ga120B56H18N120O93", "method": "Quenched from the melt with the learned potential PET-MAD, and partly relaxed in r²SCAN with the channel's inner planes held. The barriers use this stack's line-up, HSE06 edges for the channel, and dielectric-dependent PBE0 edges for the vibrating glass. The channel is two mirrored halves, whose backs are capped with hydrogen and face each other across a gap.", "check_against_measurements": {"summary": "Barriers for holes were compared with 18 photoemission values from three groups, mostly of simple oxides on GaN. A change of insulator within one group's values was 0.63 eV off, against 1.03 eV for predicting no change, but among the metal oxides alone it was hardly better than predicting no change. Barriers for electrons failed the same check (1.6 eV off, no better than no change), and oxynitrides, the interface's own dipole and the other properties are unchecked.", "properties": {"barrier for holes": {"bar": "missed, with an error in a change of 0.63 eV, where 0.5 was allowed and predicting no change gives 1.03", "least_change_taken_as_resolved": "0.65 eV"}}, "failed": {"barrier for electrons": "an error in a change of 1.63 eV, against a bar of 0.50 and 1.60 for predicting no change"}}, "known_limit": "Against 12 measured cases on GaN and SiC, ten of this method's conduction edges were within about 0.8 eV, as often high as low. MgO's was about 3 eV too low, and that of an oxide of Al and Ti 1.5 eV too high. So a change in the barrier for electrons between insulators was no better than predicting none.", "caveats": ["By our own rule, a cell is partly crystallised if its cations' strongest Bragg peak is over half a perfect crystal's. Glassy ones have 0.15 to 0.4 of it, and some lie between.", "The hybrid's gaps of these glasses can miss those of real films by about 2 eV either way. Silica's is 9.9 eV against a measured 8.9 (Afanas'ev and Stesmans, 2000), and MgO's barriers on GaN are 2.3 eV for holes and 0.1 for electrons, against a measured 1.2 and 2.8 (Supardan and colleagues, 2019)."], "quench_ps": 13.8, "partly_crystallised": false, "strongest_bragg_peak_of_the_cations": 0.152, "barriers_ev": {"electrons": 4.347, "holes": 2.883}, "r2scan_gap_at_one_k_point_ev": 2.343, "largest_force_left_ev_angstrom": 0.247, "structure_from_learned_potential": {"lattice_angstrom": [[9.567, 5.524, 0.0], [-9.567, 5.524, 0.0], [0.0, 0.0, 47.929]], "sites_fractional": [["Ga", 0.9989, 0.5002, 0.5857], ["Ga", 0.1632, 0.829, 0.5847], ["Ga", 0.994, 0.9988, 0.5789], ["Ga", 0.1692, 0.3398, 0.5869], ["Ga", 0.3394, 0.6725, 0.5857], ["Ga", 0.3354, 0.1642, 0.5848], ["Ga", 0.4918, 0.4942, 0.5808], ["Ga", 0.6758, 0.8331, 0.5838], ["Ga", 0.4988, 0.9958, 0.5878], ["Ga", 0.6659, 0.3473, 0.5848], ["Ga", 0.8202, 0.6646, 0.5857], ["Ga", 0.8331, 0.1682, 0.5867], ["N", 0.1681, 0.6651, 0.5722], ["N", 0.3313, 0.9951, 0.5725], ["N", 0.1657, 0.1672, 0.5736], ["N", 0.3293, 0.5029, 0.5708], ["N", 0.5097, 0.8374, 0.5718], ["N", 0.4938, 0.3285, 0.5695], ["N", 0.6585, 0.6604, 0.5699], ["N", 0.832, 0.0034, 0.5697], ["N", 0.6646, 0.1724, 0.5753], ["N", 0.8371, 0.5076, 0.5713], ["N", 0.9937, 0.8306, 0.5719], ["N", 0.0, 0.3319, 0.5728], ["Ga", 0.1668, 0.6656, 0.5316], ["Ga", 0.3336, 0.9991, 0.5316], ["Ga", 0.1684, 0.1688, 0.5312], ["Ga", 0.3322, 0.5009, 0.5307], ["Ga", 0.5011, 0.8338, 0.5314], ["Ga", 0.4997, 0.3325, 0.53], ["Ga", 0.6664, 0.6662, 0.53], ["Ga", 0.8318, 0.0006, 0.5297], ["Ga", 0.666, 0.1672, 0.5326], ["Ga", 0.8342, 0.5012, 0.5311], ["Ga", 0.9991, 0.8313, 0.5306], ["Ga", 0.0001, 0.333, 0.532], ["N", 0.0, 0.5, 0.5179], ["N", 0.1667, 0.8333, 0.5179], ["N", 0.0, 0.0, 0.5179], ["N", 0.1667, 0.3333, 0.5179], ["N", 0.3333, 0.6667, 0.5179], ["N", 0.3333, 0.1667, 0.5179], ["N", 0.5, 0.5, 0.5179], ["N", 0.6667, 0.8333, 0.5179], ["N", 0.5, 0.0, 0.5179], ["N", 0.6667, 0.3333, 0.5179], ["N", 0.8333, 0.6667, 0.5179], ["N", 0.8333, 0.1667, 0.5179], ["Ga", 0.0, 0.5, 0.477], ["Ga", 0.1667, 0.8333, 0.477], ["Ga", 0.0, 0.0, 0.477], ["Ga", 0.1667, 0.3333, 0.477], ["Ga", 0.3333, 0.6667, 0.477], ["Ga", 0.3333, 0.1667, 0.477], ["Ga", 0.5, 0.5, 0.477], ["Ga", 0.6667, 0.8333, 0.477], ["Ga", 0.5, 0.0, 0.477], ["Ga", 0.6667, 0.3333, 0.477], ["Ga", 0.8333, 0.6667, 0.477], ["Ga", 0.8333, 0.1667, 0.477], ["N", 0.1667, 0.6667, 0.4637], ["N", 0.3333, 1.0, 0.4637], ["N", 0.1667, 0.1667, 0.4637], ["N", 0.3333, 0.5, 0.4637], ["N", 0.5, 0.8333, 0.4637], ["N", 0.5, 0.3333, 0.4637], ["N", 0.6667, 0.6667, 0.4637], ["N", 0.8333, 1.0, 0.4637], ["N", 0.6667, 0.1667, 0.4637], ["N", 0.8333, 0.5, 0.4637], ["N", 0.0, 0.8333, 0.4637], ["N", 1.0, 0.3333, 0.4637], ["Ga", 0.1667, 0.6667, 0.4228], ["Ga", 0.3333, 1.0, 0.4228], ["Ga", 0.1667, 0.1667, 0.4228], ["Ga", 0.3333, 0.5, 0.4228], ["Ga", 0.5, 0.8333, 0.4228], ["Ga", 0.5, 0.3333, 0.4228], ["Ga", 0.6667, 0.6667, 0.4228], ["Ga", 0.8333, 1.0, 0.4228], ["Ga", 0.6667, 0.1667, 0.4228], ["Ga", 0.8333, 0.5, 0.4228], ["Ga", 0.0, 0.8333, 0.4228], ["Ga", 1.0, 0.3333, 0.4228], ["N", 0.0, 0.5, 0.4095], ["N", 0.1667, 0.8333, 0.4095], ["N", 0.0, 0.0, 0.4095], ["N", 0.1667, 0.3333, 0.4095], ["N", 0.3333, 0.6667, 0.4095], ["N", 0.3333, 0.1667, 0.4095], ["N", 0.5, 0.5, 0.4095], ["N", 0.6667, 0.8333, 0.4095], ["N", 0.5, 0.0, 0.4095], ["N", 0.6667, 0.3333, 0.4095], ["N", 0.8333, 0.6667, 0.4095], ["N", 0.8333, 0.1667, 0.4095], ["Ga", 0.0, 0.5, 0.3686], ["Ga", 0.1667, 0.8333, 0.3686], ["Ga", 0.0, 0.0, 0.3686], ["Ga", 0.1667, 0.3333, 0.3686], ["Ga", 0.3333, 0.6667, 0.3686], ["Ga", 0.3333, 0.1667, 0.3686], ["Ga", 0.5, 0.5, 0.3686], ["Ga", 0.6667, 0.8333, 0.3686], ["Ga", 0.5, 0.0, 0.3686], ["Ga", 0.6667, 0.3333, 0.3686], ["Ga", 0.8333, 0.6667, 0.3686], ["Ga", 0.8333, 0.1667, 0.3686], ["N", 0.1667, 0.6667, 0.3553], ["N", 0.3333, 1.0, 0.3553], ["N", 0.1667, 0.1667, 0.3553], ["N", 0.3333, 0.5, 0.3553], ["N", 0.5, 0.8333, 0.3553], ["N", 0.5, 0.3333, 0.3553], ["N", 0.6667, 0.6667, 0.3553], ["N", 0.8333, 1.0, 0.3553], ["N", 0.6667, 0.1667, 0.3553], ["N", 0.8333, 0.5, 0.3553], ["N", 0.0, 0.8333, 0.3553], ["N", 1.0, 0.3333, 0.3553], ["H", 0.3333, 1.0, 0.334], ["H", 0.1667, 0.1667, 0.334], ["H", 0.3333, 0.5, 0.334], ["H", 0.5, 0.8333, 0.334], ["H", 0.6667, 0.6667, 0.334], ["H", 0.6667, 0.1667, 0.334], ["H", 0.8333, 0.5, 0.334], ["H", 0.0, 0.8333, 0.334], ["H", 1.0, 0.3333, 0.334], ["Ga", 0.9984, 0.4934, 0.999], ["Ga", 0.1613, 0.828, 0.9986], ["Ga", 0.9933, 0.995, 0.0007], ["Ga", 0.1762, 0.3387, 0.9998], ["Ga", 0.3237, 0.65, 0.0002], ["Ga", 0.3267, 0.1695, 0.0014], ["Ga", 0.5065, 0.4966, 0.0032], ["Ga", 0.6708, 0.8343, 0.9977], ["Ga", 0.4957, 0.9998, 0.0001], ["Ga", 0.6694, 0.325, 0.0016], ["Ga", 0.8293, 0.6603, 0.0008], ["Ga", 0.8375, 0.163, 0.0009], ["N", 0.1638, 0.6616, 0.0127], ["N", 0.3258, 0.9984, 0.0125], ["N", 0.1581, 0.163, 0.014], ["N", 0.3432, 0.4975, 0.0156], ["N", 0.4946, 0.8267, 0.01], ["N", 0.5046, 0.3274, 0.014], ["N", 0.6666, 0.6678, 0.0139], ["N", 0.8288, 0.9966, 0.0145], ["N", 0.6671, 0.1599, 0.0145], ["N", 0.8319, 0.4949, 0.0139], ["N", 0.9962, 0.8274, 0.0131], ["N", 0.0051, 0.3317, 0.0137], ["Ga", 0.1658, 0.6658, 0.0537], ["Ga", 0.3318, 0.9994, 0.0537], ["Ga", 0.1648, 0.1664, 0.0544], ["Ga", 0.3341, 0.4995, 0.0553], ["Ga", 0.5, 0.8323, 0.0528], ["Ga", 0.501, 0.3322, 0.0548], ["Ga", 0.6673, 0.668, 0.0543], ["Ga", 0.8327, 0.9998, 0.0544], ["Ga", 0.6672, 0.1658, 0.0546], ["Ga", 0.8336, 0.4995, 0.0543], ["Ga", 0.9999, 0.8327, 0.0538], ["Ga", 0.0008, 0.3333, 0.0539], ["N", 0.0, 0.5, 0.0675], ["N", 0.1667, 0.8333, 0.0675], ["N", 0.0, 0.0, 0.0675], ["N", 0.1667, 0.3333, 0.0675], ["N", 0.3333, 0.6667, 0.0675], ["N", 0.3333, 0.1667, 0.0675], ["N", 0.5, 0.5, 0.0675], ["N", 0.6667, 0.8333, 0.0675], ["N", 0.5, 0.0, 0.0675], ["N", 0.6667, 0.3333, 0.0675], ["N", 0.8333, 0.6667, 0.0675], ["N", 0.8333, 0.1667, 0.0675], ["Ga", 0.0, 0.5, 0.1084], ["Ga", 0.1667, 0.8333, 0.1084], ["Ga", 0.0, 0.0, 0.1084], ["Ga", 0.1667, 0.3333, 0.1084], ["Ga", 0.3333, 0.6667, 0.1084], ["Ga", 0.3333, 0.1667, 0.1084], ["Ga", 0.5, 0.5, 0.1084], ["Ga", 0.6667, 0.8333, 0.1084], ["Ga", 0.5, 0.0, 0.1084], ["Ga", 0.6667, 0.3333, 0.1084], ["Ga", 0.8333, 0.6667, 0.1084], ["Ga", 0.8333, 0.1667, 0.1084], ["N", 0.1667, 0.6667, 0.1217], ["N", 0.3333, 1.0, 0.1217], ["N", 0.1667, 0.1667, 0.1217], ["N", 0.3333, 0.5, 0.1217], ["N", 0.5, 0.8333, 0.1217], ["N", 0.5, 0.3333, 0.1217], ["N", 0.6667, 0.6667, 0.1217], ["N", 0.8333, 1.0, 0.1217], ["N", 0.6667, 0.1667, 0.1217], ["N", 0.8333, 0.5, 0.1217], ["N", 0.0, 0.8333, 0.1217], ["N", 1.0, 0.3333, 0.1217], ["Ga", 0.1667, 0.6667, 0.1626], ["Ga", 0.3333, 1.0, 0.1626], ["Ga", 0.1667, 0.1667, 0.1626], ["Ga", 0.3333, 0.5, 0.1626], ["Ga", 0.5, 0.8333, 0.1626], ["Ga", 0.5, 0.3333, 0.1626], ["Ga", 0.6667, 0.6667, 0.1626], ["Ga", 0.8333, 1.0, 0.1626], ["Ga", 0.6667, 0.1667, 0.1626], ["Ga", 0.8333, 0.5, 0.1626], ["Ga", 0.0, 0.8333, 0.1626], ["Ga", 1.0, 0.3333, 0.1626], ["N", 0.0, 0.5, 0.1759], ["N", 0.1667, 0.8333, 0.1759], ["N", 0.0, 0.0, 0.1759], ["N", 0.1667, 0.3333, 0.1759], ["N", 0.3333, 0.6667, 0.1759], ["N", 0.3333, 0.1667, 0.1759], ["N", 0.5, 0.5, 0.1759], ["N", 0.6667, 0.8333, 0.1759], ["N", 0.5, 0.0, 0.1759], ["N", 0.6667, 0.3333, 0.1759], ["N", 0.8333, 0.6667, 0.1759], ["N", 0.8333, 0.1667, 0.1759], ["Ga", 0.0, 0.5, 0.2168], ["Ga", 0.1667, 0.8333, 0.2168], ["Ga", 0.0, 0.0, 0.2168], ["Ga", 0.1667, 0.3333, 0.2168], ["Ga", 0.3333, 0.6667, 0.2168], ["Ga", 0.3333, 0.1667, 0.2168], ["Ga", 0.5, 0.5, 0.2168], ["Ga", 0.6667, 0.8333, 0.2168], ["Ga", 0.5, 0.0, 0.2168], ["Ga", 0.6667, 0.3333, 0.2168], ["Ga", 0.8333, 0.6667, 0.2168], ["Ga", 0.8333, 0.1667, 0.2168], ["N", 0.1667, 0.6667, 0.2301], ["N", 0.3333, 1.0, 0.2301], ["N", 0.1667, 0.1667, 0.2301], ["N", 0.3333, 0.5, 0.2301], ["N", 0.5, 0.8333, 0.2301], ["N", 0.5, 0.3333, 0.2301], ["N", 0.6667, 0.6667, 0.2301], ["N", 0.8333, 1.0, 0.2301], ["N", 0.6667, 0.1667, 0.2301], ["N", 0.8333, 0.5, 0.2301], ["N", 0.0, 0.8333, 0.2301], ["N", 1.0, 0.3333, 0.2301], ["H", 0.3333, 1.0, 0.2514], ["H", 0.1667, 0.1667, 0.2514], ["H", 0.3333, 0.5, 0.2514], ["H", 0.5, 0.8333, 0.2514], ["H", 0.6667, 0.6667, 0.2514], ["H", 0.6667, 0.1667, 0.2514], ["H", 0.8333, 0.5, 0.2514], ["H", 0.0, 0.8333, 0.2514], ["H", 1.0, 0.3333, 0.2514], ["O", 0.8207, 0.6534, 0.8493], ["B", 0.2335, 0.1535, 0.6907], ["B", 0.0181, 0.0134, 0.7136], ["B", 0.5694, 0.4553, 0.6322], ["B", 0.8228, 0.2868, 0.7371], ["O", 0.3796, 0.1959, 0.6216], ["O", 0.8897, 0.2962, 0.8609], ["B", 0.2336, 0.0878, 0.7374], ["O", 0.7251, 0.7344, 0.7883], ["B", 0.4259, 0.344, 0.9533], ["O", 0.2664, 0.4508, 0.9251], ["O", 0.8779, 0.9414, 0.7119], ["B", 0.4074, 0.8219, 0.637], ["B", 0.3819, 0.4644, 0.8048], ["O", 0.38, 0.654, 0.8964], ["O", 0.2854, 0.4178, 0.8781], ["O", 0.8784, 0.2614, 0.8113], ["O", 0.6719, 0.5514, 0.9211], ["B", 0.2779, 0.5354, 0.9468], ["O", 0.6507, 0.4947, 0.7792], ["B", 0.0983, 0.9134, 0.8657], ["O", 0.491, 0.0488, 0.964], ["B", 0.6137, 0.5156, 0.8955], ["O", 0.7854, 0.729, 0.6591], ["B", 0.831, 0.3117, 0.9602], ["O", 0.0911, 0.0887, 0.6904], ["O", 0.1125, 0.4879, 0.8461], ["O", 0.8729, 0.575, 0.6507], ["O", 0.0457, 0.4667, 0.8926], ["O", 0.4838, 0.56, 0.788], ["B", 0.4869, 0.4855, 0.6753], ["B", 0.9744, 0.8936, 0.9092], ["B", 0.1232, 0.5597, 0.8226], ["O", 0.3673, 0.6781, 0.9454], ["O", 0.1491, 0.7053, 0.7742], ["O", 0.0711, 0.558, 0.6641], ["O", 0.8114, 0.1475, 0.6687], ["O", 0.245, 0.985, 0.6474], ["B", 0.5674, 0.0988, 0.8561], ["O", 0.4746, 0.9512, 0.6246], ["B", 0.3376, 0.4425, 0.6365], ["O", 0.3172, 0.2774, 0.9708], ["O", 0.1783, 0.2708, 0.8394], ["O", 0.0488, 0.8423, 0.9223], ["B", 0.7613, 0.8498, 0.7261], ["O", 0.8649, 0.2706, 0.7629], ["O", 0.5193, 0.1098, 0.7379], ["B", 0.348, 0.0952, 0.865], ["B", 0.7265, 0.9596, 0.7647], ["O", 0.8694, 0.9328, 0.8164], ["B", 0.7487, 0.1474, 0.693], ["O", 0.6771, 0.1449, 0.8383], ["O", 0.379, 0.814, 0.6652], ["B", 0.0807, 0.6066, 0.6906], ["B", 0.4968, 0.9274, 0.7808], ["B", 0.9331, 0.03, 0.7956], ["O", 0.6069, 0.1298, 0.9204], ["O", 0.7884, 0.6222, 0.9636], ["O", 0.7534, 0.3637, 0.7915], ["O", 0.5329, 0.5443, 0.7006], ["O", 0.1523, 0.7965, 0.9615], ["B", 0.7562, 0.8029, 0.8133], ["O", 0.395, 0.4808, 0.8334], ["O", 0.6666, 0.4618, 0.6143], ["B", 0.4489, 0.2689, 0.9029], ["O", 0.0662, 0.1349, 0.7985], ["O", 0.3689, 0.6988, 0.6231], ["B", 0.3228, 0.816, 0.6899], ["O", 0.9709, 0.9852, 0.9635], ["O", 0.6303, 0.6193, 0.8781], ["B", 0.3105, 0.1268, 0.6449], ["O", 0.3094, 0.2039, 0.6669], ["B", 0.1679, 0.2498, 0.8109], ["B", 0.4253, 0.0728, 0.7598], ["B", 0.7692, 0.4859, 0.7813], ["O", 0.7429, 0.5341, 0.7057], ["B", 0.7073, 0.6702, 0.8548], ["B", 0.0203, 0.6262, 0.7866], ["B", 0.62, 0.5971, 0.7851], ["O", 0.0614, 0.778, 0.8594], ["O", 0.0146, 0.9424, 0.8822], ["O", 0.3983, 0.7906, 0.7768], ["B", 0.0193, 0.5706, 0.9007], ["O", 0.3765, 0.9285, 0.7078], ["O", 0.104, 0.7826, 0.6206], ["B", 0.7732, 0.8225, 0.6423], ["O", 0.7454, 0.9188, 0.6534], ["B", 0.5908, 0.1462, 0.9483], ["B", 0.0937, 0.7653, 0.9362], ["B", 0.2866, 0.3931, 0.8502], ["B", 0.8304, 0.2988, 0.7884], ["O", 0.8625, 0.8943, 0.9208], ["B", 0.5025, 0.0434, 0.7128], ["O", 0.0258, 0.8127, 0.6642], ["O", 0.9677, 0.5536, 0.708], ["O", 0.3054, 0.1694, 0.7149], ["O", 0.2139, 0.3744, 0.6241], ["O", 0.3587, 0.1424, 0.8919], ["B", 0.8939, 0.701, 0.6585], ["O", 0.6361, 0.9711, 0.7824], ["B", 0.9685, 0.5302, 0.6451], ["O", 0.6808, 0.895, 0.7395], ["O", 0.3679, 0.4756, 0.664], ["O", 0.9312, 0.4447, 0.9631], ["O", 0.8385, 0.1093, 0.6214], ["O", 0.2671, 0.3512, 0.7937], ["B", 0.2652, 0.71, 0.7861], ["O", 0.4455, 0.2827, 0.9311], ["O", 0.9137, 0.5763, 0.8856], ["B", 0.9301, 0.6684, 0.8652], ["O", 0.3051, 0.0784, 0.7594], ["O", 0.716, 0.8462, 0.9606], ["B", 0.3099, 0.5102, 0.8988], ["O", 0.7196, 0.7122, 0.7269], ["O", 0.8646, 0.0171, 0.7712], ["O", 0.0115, 0.5675, 0.8125], ["O", 0.5346, 0.38, 0.8865], ["O", 0.6858, 0.2855, 0.9595], ["O", 0.8325, 0.2116, 0.7157], ["O", 0.6732, 0.7392, 0.8361], ["O", 0.0935, 0.6545, 0.9219], ["O", 0.2153, 0.4894, 0.972], ["B", 0.7955, 0.0599, 0.6473], ["O", 0.4534, 0.0234, 0.7836], ["B", 0.0126, 0.4141, 0.8659], ["B", 0.8156, 0.2347, 0.837], ["O", 0.9562, 0.4568, 0.6219], ["O", 0.7772, 0.3802, 0.7329], ["B", 0.666, 0.5957, 0.7109], ["O", 0.5519, 0.01, 0.8775], ["O", 0.0903, 0.0122, 0.7369], ["O", 0.5337, 0.4802, 0.9622], ["O", 0.2478, 0.6248, 0.8087], ["O", 0.6067, 0.0868, 0.6935], ["B", 0.1268, 0.8608, 0.6438], ["B", 0.8315, 0.4922, 0.7152], ["O", 0.488, 0.8808, 0.9192], ["O", 0.839, 0.194, 0.9629], ["O", 0.2041, 0.7061, 0.701], ["O", 0.7837, 0.8079, 0.6136], ["B", 0.5481, 0.0053, 0.9057], ["O", 0.5685, 0.4463, 0.66], ["O", 0.4652, 0.1286, 0.8497], ["B", 0.8484, 0.9086, 0.9494], ["B", 0.4143, 0.7406, 0.9194], ["B", 0.6726, 0.5567, 0.9489], ["O", 0.4653, 0.4809, 0.6202], ["O", 0.221, 0.0118, 0.8538], ["O", 0.8986, 0.5989, 0.7743]]}, "structure_after_r2scan": {"lattice_angstrom": [[9.567, 5.524, 0.0], [-9.567, 5.524, 0.0], [0.0, 0.0, 47.929]], "sites_fractional": [["Ga", 0.0003, 0.5002, 0.586], ["Ga", 0.163, 0.8273, 0.5849], ["Ga", 0.9953, 0.9983, 0.5806], ["Ga", 0.1714, 0.3383, 0.5872], ["Ga", 0.3397, 0.6731, 0.5866], ["Ga", 0.3363, 0.1652, 0.5851], ["Ga", 0.4949, 0.4968, 0.5816], ["Ga", 0.6781, 0.8352, 0.5843], ["Ga", 0.4971, 0.9956, 0.5876], ["Ga", 0.6685, 0.3479, 0.5846], ["Ga", 0.8193, 0.6587, 0.5852], ["Ga", 0.8345, 0.1682, 0.5869], ["N", 0.1691, 0.6642, 0.572], ["N", 0.3304, 0.9956, 0.5724], ["N", 0.1668, 0.1665, 0.5734], ["N", 0.3316, 0.5039, 0.5715], ["N", 0.5103, 0.8375, 0.5724], ["N", 0.4961, 0.3309, 0.5699], ["N", 0.661, 0.6628, 0.5702], ["N", 0.8343, 0.0044, 0.5699], ["N", 0.665, 0.1718, 0.5754], ["N", 0.8389, 0.5054, 0.5705], ["N", 0.9931, 0.8291, 0.5726], ["N", 0.0023, 0.3321, 0.5733], ["Ga", 0.167, 0.6654, 0.5316], ["Ga", 0.3334, 0.9993, 0.5317], ["Ga", 0.168, 0.1683, 0.5315], ["Ga", 0.3324, 0.5011, 0.5312], ["Ga", 0.5013, 0.8337, 0.5318], ["Ga", 0.4998, 0.3329, 0.5302], ["Ga", 0.6664, 0.6665, 0.5302], ["Ga", 0.8324, 0.0007, 0.53], ["Ga", 0.6661, 0.1671, 0.5327], ["Ga", 0.8347, 0.501, 0.5307], ["Ga", 0.999, 0.8315, 0.5311], ["Ga", 0.0005, 0.3331, 0.5322], ["N", 0.0, 0.5, 0.5179], ["N", 0.1667, 0.8333, 0.5179], ["N", 0.0, 0.0, 0.5179], ["N", 0.1667, 0.3333, 0.5179], ["N", 0.3333, 0.6667, 0.5179], ["N", 0.3333, 0.1667, 0.5179], ["N", 0.5, 0.5, 0.5179], ["N", 0.6667, 0.8333, 0.5179], ["N", 0.5, 0.0, 0.5179], ["N", 0.6667, 0.3333, 0.5179], ["N", 0.8333, 0.6667, 0.5179], ["N", 0.8333, 0.1667, 0.5179], ["Ga", 0.0, 0.5, 0.477], ["Ga", 0.1667, 0.8333, 0.477], ["Ga", 0.0, 0.0, 0.477], ["Ga", 0.1667, 0.3333, 0.477], ["Ga", 0.3333, 0.6667, 0.477], ["Ga", 0.3333, 0.1667, 0.477], ["Ga", 0.5, 0.5, 0.477], ["Ga", 0.6667, 0.8333, 0.477], ["Ga", 0.5, 0.0, 0.477], ["Ga", 0.6667, 0.3333, 0.477], ["Ga", 0.8333, 0.6667, 0.477], ["Ga", 0.8333, 0.1667, 0.477], ["N", 0.1667, 0.6667, 0.4637], ["N", 0.3333, 1.0, 0.4637], ["N", 0.1667, 0.1667, 0.4637], ["N", 0.3333, 0.5, 0.4637], ["N", 0.5, 0.8333, 0.4637], ["N", 0.5, 0.3333, 0.4637], ["N", 0.6667, 0.6667, 0.4637], ["N", 0.8333, 1.0, 0.4637], ["N", 0.6667, 0.1667, 0.4637], ["N", 0.8333, 0.5, 0.4637], ["N", 0.0, 0.8333, 0.4637], ["N", 1.0, 0.3333, 0.4637], ["Ga", 0.1667, 0.6667, 0.4228], ["Ga", 0.3333, 1.0, 0.4228], ["Ga", 0.1667, 0.1667, 0.4228], ["Ga", 0.3333, 0.5, 0.4228], ["Ga", 0.5, 0.8333, 0.4228], ["Ga", 0.5, 0.3333, 0.4228], ["Ga", 0.6667, 0.6667, 0.4228], ["Ga", 0.8333, 1.0, 0.4228], ["Ga", 0.6667, 0.1667, 0.4228], ["Ga", 0.8333, 0.5, 0.4228], ["Ga", 0.0, 0.8333, 0.4228], ["Ga", 1.0, 0.3333, 0.4228], ["N", 0.0, 0.5, 0.4095], ["N", 0.1667, 0.8333, 0.4095], ["N", 0.0, 0.0, 0.4095], ["N", 0.1667, 0.3333, 0.4095], ["N", 0.3333, 0.6667, 0.4095], ["N", 0.3333, 0.1667, 0.4095], ["N", 0.5, 0.5, 0.4095], ["N", 0.6667, 0.8333, 0.4095], ["N", 0.5, 0.0, 0.4095], ["N", 0.6667, 0.3333, 0.4095], ["N", 0.8333, 0.6667, 0.4095], ["N", 0.8333, 0.1667, 0.4095], ["Ga", 0.0, 0.5, 0.3686], ["Ga", 0.1667, 0.8333, 0.3686], ["Ga", 0.0, 0.0, 0.3686], ["Ga", 0.1667, 0.3333, 0.3686], ["Ga", 0.3333, 0.6667, 0.3686], ["Ga", 0.3333, 0.1667, 0.3686], ["Ga", 0.5, 0.5, 0.3686], ["Ga", 0.6667, 0.8333, 0.3686], ["Ga", 0.5, 0.0, 0.3686], ["Ga", 0.6667, 0.3333, 0.3686], ["Ga", 0.8333, 0.6667, 0.3686], ["Ga", 0.8333, 0.1667, 0.3686], ["N", 0.1667, 0.6667, 0.3553], ["N", 0.3333, 1.0, 0.3553], ["N", 0.1667, 0.1667, 0.3553], ["N", 0.3333, 0.5, 0.3553], ["N", 0.5, 0.8333, 0.3553], ["N", 0.5, 0.3333, 0.3553], ["N", 0.6667, 0.6667, 0.3553], ["N", 0.8333, 1.0, 0.3553], ["N", 0.6667, 0.1667, 0.3553], ["N", 0.8333, 0.5, 0.3553], ["N", 0.0, 0.8333, 0.3553], ["N", 1.0, 0.3333, 0.3553], ["H", 0.3333, 1.0, 0.334], ["H", 0.1667, 0.1667, 0.334], ["H", 0.3333, 0.5, 0.334], ["H", 0.5, 0.8333, 0.334], ["H", 0.6667, 0.6667, 0.334], ["H", 0.6667, 0.1667, 0.334], ["H", 0.8333, 0.5, 0.334], ["H", 0.0, 0.8333, 0.334], ["H", 1.0, 0.3333, 0.334], ["Ga", 0.0008, 0.4974, 0.999], ["Ga", 0.1629, 0.8324, 0.999], ["Ga", 0.9954, 0.9988, 0.0008], ["Ga", 0.1794, 0.3437, 0.9998], ["Ga", 0.3259, 0.6553, 0.0007], ["Ga", 0.3298, 0.1744, 0.0007], ["Ga", 0.5081, 0.5014, 0.0035], ["Ga", 0.6733, 0.8383, 0.9978], ["Ga", 0.4976, 0.0045, 0.9996], ["Ga", 0.6709, 0.3289, 0.0013], ["Ga", 0.8306, 0.6629, 0.0006], ["Ga", 0.8389, 0.1665, 0.0009], ["N", 0.165, 0.6659, 0.0129], ["N", 0.3281, 0.0028, 0.0124], ["N", 0.1616, 0.1672, 0.0138], ["N", 0.3444, 0.501, 0.0159], ["N", 0.497, 0.8315, 0.0099], ["N", 0.5066, 0.3318, 0.0138], ["N", 0.669, 0.6718, 0.014], ["N", 0.8308, 0.0006, 0.0146], ["N", 0.6687, 0.1638, 0.0144], ["N", 0.8336, 0.4978, 0.0138], ["N", 0.997, 0.8306, 0.0131], ["N", 0.0078, 0.3353, 0.0134], ["Ga", 0.1656, 0.6663, 0.0538], ["Ga", 0.3321, 0.0001, 0.0536], ["Ga", 0.1653, 0.1669, 0.0542], ["Ga", 0.3341, 0.4997, 0.0555], ["Ga", 0.5004, 0.8332, 0.0528], ["Ga", 0.5012, 0.3326, 0.0547], ["Ga", 0.6677, 0.6686, 0.0544], ["Ga", 0.8328, 0.0002, 0.0545], ["Ga", 0.6672, 0.1662, 0.0545], ["Ga", 0.8336, 0.4999, 0.0542], ["Ga", 0.9997, 0.8329, 0.0538], ["Ga", 0.0011, 0.3337, 0.0538], ["N", 0.0, 0.5, 0.0675], ["N", 0.1667, 0.8333, 0.0675], ["N", 0.0, 0.0, 0.0675], ["N", 0.1667, 0.3333, 0.0675], ["N", 0.3333, 0.6667, 0.0675], ["N", 0.3333, 0.1667, 0.0675], ["N", 0.5, 0.5, 0.0675], ["N", 0.6667, 0.8333, 0.0675], ["N", 0.5, 0.0, 0.0675], ["N", 0.6667, 0.3333, 0.0675], ["N", 0.8333, 0.6667, 0.0675], ["N", 0.8333, 0.1667, 0.0675], ["Ga", 0.0, 0.5, 0.1084], ["Ga", 0.1667, 0.8333, 0.1084], ["Ga", 0.0, 0.0, 0.1084], ["Ga", 0.1667, 0.3333, 0.1084], ["Ga", 0.3333, 0.6667, 0.1084], ["Ga", 0.3333, 0.1667, 0.1084], ["Ga", 0.5, 0.5, 0.1084], ["Ga", 0.6667, 0.8333, 0.1084], ["Ga", 0.5, 0.0, 0.1084], ["Ga", 0.6667, 0.3333, 0.1084], ["Ga", 0.8333, 0.6667, 0.1084], ["Ga", 0.8333, 0.1667, 0.1084], ["N", 0.1667, 0.6667, 0.1217], ["N", 0.3333, 1.0, 0.1217], ["N", 0.1667, 0.1667, 0.1217], ["N", 0.3333, 0.5, 0.1217], ["N", 0.5, 0.8333, 0.1217], ["N", 0.5, 0.3333, 0.1217], ["N", 0.6667, 0.6667, 0.1217], ["N", 0.8333, 1.0, 0.1217], ["N", 0.6667, 0.1667, 0.1217], ["N", 0.8333, 0.5, 0.1217], ["N", 0.0, 0.8333, 0.1217], ["N", 1.0, 0.3333, 0.1217], ["Ga", 0.1667, 0.6667, 0.1626], ["Ga", 0.3333, 1.0, 0.1626], ["Ga", 0.1667, 0.1667, 0.1626], ["Ga", 0.3333, 0.5, 0.1626], ["Ga", 0.5, 0.8333, 0.1626], ["Ga", 0.5, 0.3333, 0.1626], ["Ga", 0.6667, 0.6667, 0.1626], ["Ga", 0.8333, 1.0, 0.1626], ["Ga", 0.6667, 0.1667, 0.1626], ["Ga", 0.8333, 0.5, 0.1626], ["Ga", 0.0, 0.8333, 0.1626], ["Ga", 1.0, 0.3333, 0.1626], ["N", 0.0, 0.5, 0.1759], ["N", 0.1667, 0.8333, 0.1759], ["N", 0.0, 0.0, 0.1759], ["N", 0.1667, 0.3333, 0.1759], ["N", 0.3333, 0.6667, 0.1759], ["N", 0.3333, 0.1667, 0.1759], ["N", 0.5, 0.5, 0.1759], ["N", 0.6667, 0.8333, 0.1759], ["N", 0.5, 0.0, 0.1759], ["N", 0.6667, 0.3333, 0.1759], ["N", 0.8333, 0.6667, 0.1759], ["N", 0.8333, 0.1667, 0.1759], ["Ga", 0.0, 0.5, 0.2168], ["Ga", 0.1667, 0.8333, 0.2168], ["Ga", 0.0, 0.0, 0.2168], ["Ga", 0.1667, 0.3333, 0.2168], ["Ga", 0.3333, 0.6667, 0.2168], ["Ga", 0.3333, 0.1667, 0.2168], ["Ga", 0.5, 0.5, 0.2168], ["Ga", 0.6667, 0.8333, 0.2168], ["Ga", 0.5, 0.0, 0.2168], ["Ga", 0.6667, 0.3333, 0.2168], ["Ga", 0.8333, 0.6667, 0.2168], ["Ga", 0.8333, 0.1667, 0.2168], ["N", 0.1667, 0.6667, 0.2301], ["N", 0.3333, 1.0, 0.2301], ["N", 0.1667, 0.1667, 0.2301], ["N", 0.3333, 0.5, 0.2301], ["N", 0.5, 0.8333, 0.2301], ["N", 0.5, 0.3333, 0.2301], ["N", 0.6667, 0.6667, 0.2301], ["N", 0.8333, 1.0, 0.2301], ["N", 0.6667, 0.1667, 0.2301], ["N", 0.8333, 0.5, 0.2301], ["N", 0.0, 0.8333, 0.2301], ["N", 1.0, 0.3333, 0.2301], ["H", 0.3333, 1.0, 0.2514], ["H", 0.1667, 0.1667, 0.2514], ["H", 0.3333, 0.5, 0.2514], ["H", 0.5, 0.8333, 0.2514], ["H", 0.6667, 0.6667, 0.2514], ["H", 0.6667, 0.1667, 0.2514], ["H", 0.8333, 0.5, 0.2514], ["H", 0.0, 0.8333, 0.2514], ["H", 1.0, 0.3333, 0.2514], ["O", 0.823, 0.6721, 0.8511], ["B", 0.2505, 0.1223, 0.6925], ["B", 0.0374, 0.9965, 0.7171], ["B", 0.5817, 0.462, 0.6322], ["B", 0.8043, 0.3006, 0.7359], ["O", 0.3889, 0.2094, 0.6218], ["O", 0.9016, 0.3171, 0.8596], ["B", 0.2553, 0.0811, 0.7405], ["O", 0.7925, 0.7955, 0.7941], ["B", 0.4301, 0.3616, 0.9528], ["O", 0.2659, 0.4668, 0.9252], ["O", 0.898, 0.914, 0.7158], ["B", 0.3921, 0.8239, 0.6372], ["B", 0.4368, 0.5201, 0.81], ["O", 0.3746, 0.6664, 0.8954], ["O", 0.2765, 0.4276, 0.8785], ["O", 0.8854, 0.2877, 0.8097], ["O", 0.6678, 0.5936, 0.9215], ["B", 0.2815, 0.5541, 0.9466], ["O", 0.7021, 0.5624, 0.7784], ["B", 0.1108, 0.9383, 0.8666], ["O", 0.4924, 0.0588, 0.9637], ["B", 0.6183, 0.5642, 0.8951], ["O", 0.7822, 0.7288, 0.6594], ["B", 0.833, 0.3166, 0.96], ["O", 0.1085, 0.0637, 0.693], ["O", 0.1247, 0.5118, 0.8457], ["O", 0.8726, 0.5759, 0.6525], ["O", 0.0542, 0.485, 0.892], ["O", 0.552, 0.6301, 0.7987], ["B", 0.49, 0.4533, 0.6766], ["B", 0.9834, 0.9153, 0.9098], ["B", 0.148, 0.5893, 0.8226], ["O", 0.3686, 0.697, 0.9443], ["O", 0.1945, 0.7357, 0.7736], ["O", 0.0676, 0.5499, 0.6638], ["O", 0.8087, 0.1599, 0.6678], ["O", 0.1904, 0.998, 0.6318], ["B", 0.5745, 0.1279, 0.8549], ["O", 0.4561, 0.9524, 0.6242], ["B", 0.342, 0.424, 0.6375], ["O", 0.3229, 0.2856, 0.9702], ["O", 0.2085, 0.3059, 0.8361], ["O", 0.0458, 0.851, 0.9226], ["B", 0.7659, 0.8581, 0.7254], ["O", 0.847, 0.2809, 0.7614], ["O", 0.5324, 0.098, 0.7389], ["B", 0.3579, 0.1297, 0.8635], ["B", 0.7705, 0.999, 0.7648], ["O", 0.9351, 0.0139, 0.8162], ["B", 0.7415, 0.1525, 0.6921], ["O", 0.6863, 0.1734, 0.8376], ["O", 0.3585, 0.8232, 0.6649], ["B", 0.0763, 0.5949, 0.6906], ["B", 0.5398, 0.9498, 0.7834], ["B", 0.9888, 0.0948, 0.7928], ["O", 0.6067, 0.1437, 0.9198], ["O", 0.7888, 0.6275, 0.9635], ["O", 0.7823, 0.4127, 0.791], ["O", 0.5306, 0.5011, 0.7026], ["O", 0.1522, 0.8104, 0.9618], ["B", 0.8231, 0.881, 0.817], ["O", 0.4206, 0.5237, 0.8384], ["O", 0.6782, 0.4773, 0.6129], ["B", 0.4555, 0.312, 0.9009], ["O", 0.1226, 0.204, 0.7912], ["O", 0.362, 0.701, 0.6242], ["B", 0.3162, 0.8042, 0.6916], ["O", 0.9734, 0.9974, 0.9638], ["O", 0.6465, 0.6742, 0.8784], ["B", 0.3026, 0.1201, 0.6414], ["O", 0.3274, 0.154, 0.6687], ["B", 0.2223, 0.3034, 0.8075], ["B", 0.4505, 0.0766, 0.7624], ["B", 0.8106, 0.5371, 0.7798], ["O", 0.7809, 0.5971, 0.7099], ["B", 0.7366, 0.7266, 0.8568], ["B", 0.0621, 0.6626, 0.7847], ["B", 0.6814, 0.6623, 0.7903], ["O", 0.0653, 0.8008, 0.8608], ["O", 0.0361, 0.975, 0.884], ["O", 0.441, 0.8131, 0.7796], ["B", 0.0239, 0.5849, 0.9005], ["O", 0.3809, 0.9048, 0.7119], ["O", 0.1054, 0.7656, 0.6206], ["B", 0.7751, 0.8299, 0.6438], ["O", 0.7608, 0.9315, 0.6567], ["B", 0.5914, 0.1563, 0.9478], ["B", 0.0932, 0.7765, 0.9365], ["B", 0.3025, 0.4222, 0.8508], ["B", 0.8365, 0.3269, 0.7872], ["O", 0.8693, 0.9149, 0.9207], ["B", 0.5052, 0.0252, 0.7144], ["O", 0.0246, 0.8189, 0.6619], ["O", 0.9617, 0.5429, 0.7072], ["O", 0.3251, 0.1496, 0.7167], ["O", 0.2199, 0.3629, 0.6244], ["O", 0.365, 0.1891, 0.8888], ["B", 0.8917, 0.7026, 0.659], ["O", 0.6795, 0.9953, 0.7845], ["B", 0.9648, 0.5284, 0.6454], ["O", 0.7175, 0.9321, 0.74], ["O", 0.3641, 0.4297, 0.6657], ["O", 0.9352, 0.4485, 0.963], ["O", 0.8376, 0.106, 0.6215], ["O", 0.3392, 0.4097, 0.7946], ["B", 0.3044, 0.7356, 0.7873], ["O", 0.456, 0.3131, 0.9294], ["O", 0.9207, 0.5924, 0.8853], ["B", 0.9355, 0.6884, 0.8659], ["O", 0.3301, 0.0818, 0.7631], ["O", 0.7193, 0.8523, 0.9607], ["B", 0.3044, 0.523, 0.8987], ["O", 0.6661, 0.7232, 0.7202], ["O", 0.9106, 0.0659, 0.7692], ["O", 0.0447, 0.6078, 0.8114], ["O", 0.5379, 0.4294, 0.8856], ["O", 0.6882, 0.2929, 0.9596], ["O", 0.8187, 0.2315, 0.714], ["O", 0.7475, 0.8336, 0.8412], ["O", 0.0935, 0.6652, 0.9226], ["O", 0.2248, 0.5064, 0.9721], ["B", 0.7998, 0.0673, 0.6481], ["O", 0.4944, 0.0449, 0.7865], ["B", 0.0236, 0.435, 0.865], ["B", 0.8254, 0.2597, 0.8357], ["O", 0.9456, 0.4549, 0.6217], ["O", 0.7595, 0.396, 0.7322], ["B", 0.6616, 0.605, 0.711], ["O", 0.551, 0.0338, 0.8758], ["O", 0.112, 0.0063, 0.7409], ["O", 0.5342, 0.4972, 0.9627], ["O", 0.2766, 0.649, 0.81], ["O", 0.6002, 0.0668, 0.6932], ["B", 0.1097, 0.8592, 0.6391], ["B", 0.8328, 0.5113, 0.7157], ["O", 0.488, 0.8958, 0.9167], ["O", 0.8373, 0.197, 0.963], ["O", 0.1999, 0.69, 0.7019], ["O", 0.7799, 0.8165, 0.6151], ["B", 0.5479, 0.0225, 0.9039], ["O", 0.5817, 0.4366, 0.6594], ["O", 0.4779, 0.1659, 0.8489], ["B", 0.852, 0.9212, 0.9494], ["B", 0.4124, 0.7558, 0.9179], ["B", 0.6721, 0.5787, 0.949], ["O", 0.4743, 0.4876, 0.6218], ["O", 0.2334, 0.0296, 0.8535], ["O", 0.9439, 0.6361, 0.7709]]}, "definitions": "The barrier for holes is the channel's valence edge less the insulator's, and that for electrons is the insulator's conduction edge less the channel's. By our own rule, the glass's valence edge passes over one filled level for every 20 anions, which in oxides usually puts it 0.2 to 0.7 eV under the highest, and with nitrogen can put it further. Its conduction edge passes over up to as many empty levels that are spread over fewer than ten atoms.", "run_times": ["r²SCAN and HSE06 on the channel's crystal (4 atoms): 11 s on 16 vCPUs (Intel Xeon).", "melt, quench and vibrations of the glass with PET-MAD, 6 runs (130 atoms): 1,594 to 1,760 s each on 4 vCPUs (Intel Xeon).", "r²SCAN relaxation of the glass in the DFT code, 6 runs (130 atoms): 505 to 1,236 s each on 16 vCPUs (AMD EPYC, Intel Xeon).", "levels of the glass in the DFT code, once with HSE06 and twice with dielectric-dependent PBE0, 6 runs (130 atoms): 222 to 370 s each on 16 vCPUs (AMD EPYC, Intel Xeon).", "melt and quench of the insulator on the channel with PET-MAD, 10 runs (317 atoms): 855 to 2,147 s each on 16 vCPUs (AMD EPYC, Intel Xeon).", "r²SCAN relaxation of the stack in the DFT code, 10 runs (407 atoms): 371 to 999 s each on 16 vCPUs (AMD EPYC, Intel Xeon)."]}